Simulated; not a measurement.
{"step": "cyclo[C(CHCH)CHCHCHCH]* → cyclo[C(CHC)CHCHCHCH]* + H*", "face": "Rh(111)", "about": "Part of a network of reactions for the thermal atomic layer deposition of Rh on itself. The slab was cut from the crystal at rev-vdW-DF2's lattice (a = 3.811 Å), and is 6.6 Å thick, with its lowest 50% of atoms held. In rev-vdW-DF2's tests of this slab with Cl, CO and an adatom, a finer k-mesh than the energies' moved an energy of adsorption by up to 0.01 eV (0.6%), a wider cell (where the site was the same) by 0.04 eV (2.1%), and more held layers by 0.06 eV (3.0%), where the percentages are of those energies' mean size. The clean slab has no moment in rev-vdW-DF2, but r²SCAN+rVV10 has a magnetic state that is 3 meV an atom lower, which isn't used.", "method": "Plane-wave PAW DFT in our DFT code. rev-vdW-DF2 made the structures and vibrations, from starts that learned potentials proposed, and r²SCAN+rVV10, optB88-vdW and RPBE are single points on those structures. optB88-vdW is close kin to rev-vdW-DF2, so their agreement shows little, and RPBE has no dispersion, so it binds large fragments too weakly. A star marks what is adsorbed. Each fragment is alone in its cell on a clean face, where a film that grows is crowded and rough. Energies are electronic, with no zero-point energy unless they say so. The slab is Rh64, with its lowest 32 atoms held, in a cell of 1.01 nm² by 22.5 Å, with a dipole correction. Its k-mesh is 2×2 shifted for structures and 3×3 shifted for energies, which are extrapolated from a Gaussian smearing of 0.2 eV. Each energy had a search for lower electronic states. rev-vdW-DF2's also tested for a magnet, and the other methods have spin only where it found one. Wavenumbers are with the slab held still, so by the reduced mass the stretch of a bond to one of its atoms is too low, by up to about half where that atom is much the lighter. Reactants and products are each at their lowest found, and apart, from runs that aren't among those timed here. Atoms count as bonded within 1.22 times the sum of their covalent radii plus 0.1 Å, and hollows of different stacking aren't told apart.", "search": "The learned potential PET-MAD began 18 scans and 40 guesses with the bonds half made, and refined the lowest, which it also tried at 24 other places. Another learned potential climbed from 32 copies of the lowest tops. DFT tried 4 of the lowest paths, and a lower one may exist. Moves between sites and conformers are taken to be faster than the step. One calculator jumped between all these structures, which is the likely cause of any warning on its trajectory's energy.", "known_errors": ["Against 15 barriers of small molecules on Ru, Rh, Ir and NiAl, derived from measurements (three are those of functionals that match molecular beams, one of them RPBE), the mean absolute error was 0.41 eV (46% of the mean size) in rev-vdW-DF2, 0.50 (55%) in r²SCAN+rVV10, 0.35 (39%) in optB88-vdW and 0.16 (18%) in RPBE. On average rev-vdW-DF2 put the 7 from the gas 0.56 eV (77%) too low, the 5 splittings on the surface 0.29 eV (31%) too low and the 3 recombinations 0.28 eV (22%) too high. In rev-vdW-DF2, 29 differences between them of over 0.2 eV (0.87 on average) were 58% off, and 86% had the right sign. So rev-vdW-DF2 missed our pass mark (0.2 eV and 25%, with differences under 50% off and 85% right in sign). RPBE met it. Trends between faces are barely tested. No measured case had a halogen, a precursor or a large ligand, or was on Mo or a silicide.", "A random 162 steps were searched again on PET-MAD alone, about three times as hard and from another seed. In rev-vdW-DF2 its top was over 0.1 eV lower (about 14% of a typical barrier) in 24, and that much higher in 11. Only 10 of the lower ones were converged saddles that lead to the products, and those were at most 0.5 eV lower.", "As a test of the program alone, VASP made r²SCAN+rVV10 single points on the same structures for 1099 steps of smaller fragments without spin. Its barriers differed from our DFT code's by a mean 0.004 eV (0.6% of their mean size), and by at most 0.03."], "outcome": "The top is a saddle that was converged on DFT's forces, with a negative curvature along its mode. DFT relaxations from its two sides gave the structures before and after it. Those could stop at 0.05 eV/Å, so either may be a shelf and no true minimum.", "top_above_the_reactants_eV": {"rev-vdW-DF2": 0.55, "r²SCAN+rVV10": 0.56, "optB88-vdW": 0.62, "RPBE": 0.59, "range": "0.07 eV, 12% of their mean size (0.07 eV without RPBE)"}, "reaction_energy_eV": {"rev-vdW-DF2": 0.0, "r²SCAN+rVV10": -0.05, "optB88-vdW": 0.05, "RPBE": 0.02, "range": "0.10 eV, of values near zero (0.10 eV without RPBE)", "signs": "differ"}, "rates": {"about": "By transition-state theory, at kT/h over the highest in free energy of the top and the two sides, with no tunnelling, diffusion or count of equivalent paths. Where two fragments meet, a constant is per site, and is to be multiplied by both coverages. The adsorbate's atoms vibrate harmonically on a rigid slab, with imaginary modes and those under 50 cm⁻¹ raised to that, which understates the entropy of what is loosely bound.", "°C": [200, 300, 400], "forward": {"rev-vdW-DF2_zero_point_change_to_the_top_eV": -0.14, "rev-vdW-DF2_prefactor_over_the_top_at_300_°C_per_s": "8.9e+12", "log10_rate_constant_per_s": {"rev-vdW-DF2": [8.5, 9.3, 9.9], "r²SCAN+rVV10": [8.4, 9.3, 9.9], "optB88-vdW": [7.8, 8.8, 9.4], "RPBE": [8.0, 9.0, 9.6], "range": [0.7, 0.5, 0.5], "range_without_RPBE": [0.7, 0.5, 0.5]}}, "backward": {"rev-vdW-DF2_zero_point_change_to_the_top_eV": -0.02, "rev-vdW-DF2_prefactor_over_the_top_at_300_°C_per_s": "9.4e+12", "log10_rate_constant_per_s": {"rev-vdW-DF2": [7.2, 8.3, 9.0], "r²SCAN+rVV10": [6.6, 7.8, 8.6], "optB88-vdW": [7.1, 8.2, 8.9], "RPBE": [7.0, 8.1, 8.9], "range": [0.6, 0.5, 0.4], "range_without_RPBE": [0.6, 0.5, 0.4]}}}, "in_rev-vdW-DF2": {"apart": {"cyclo[C(CHCH)CHCHCHCH]*": "C to 2 Rh; C to 1 Rh (×6)", "cyclo[C(CHC)CHCHCHCH]*": "C to 3 Rh; C to 1 Rh (×6)", "H*": "H to 3 Rh"}, "along_the_path": {"before": {"eV_against_the_top_on_the_structures_mesh": -0.46, "parting_C1–H2_Å": 1.11, "bonded": "C to 2 Rh; C to 1 Rh (×6)"}, "top": {"eV_against_the_top_on_the_structures_mesh": 0.0, "parting_C1–H2_Å": 1.59, "bonded": "C to 3 Rh; H to 1 Rh; C to 1 Rh (×6)"}, "after": {"eV_against_the_top_on_the_structures_mesh": -0.58, "parting_C1–H2_Å": 3.34, "bonded": "C to 3 Rh; H to 3 Rh; C to 1 Rh (×6)"}}, "at_the_top": {"bonds_to_the_slab_Å": {"C1–Rh(s)": [1.96, 2.06, 2.06], "H2–Rh(s)": [1.64], "C3–Rh(s)": [2.15], "C5–Rh(s)": [2.37], "C6–Rh(s)": [2.12], "C8–Rh(s)": [2.24], "C10–Rh(s)": [2.24], "C12–Rh(s)": [2.12]}, "own_bonds_Å": {"C1–C3": 1.44, "C3–C5": 1.48, "C5–C6": 1.45, "C6–C8": 1.48, "C8–C10": 1.43, "C5–C12": 1.48, "C10–C12": 1.47}, "bader_charge_e": -0.42, "bader_charges_e": {"C1": -0.3, "C3": -0.06, "C5": -0.05, "C6": -0.08, "C8": -0.08, "C10": -0.08, "C12": -0.09}, "work_function_eV": {"clean": 5.43, "with_it": 4.42}, "d_band_centre_of_the_bonded_atoms_when_clean_eV": -1.77, "largest_move_of_a_slab_atom_Å": 0.25, "wavenumbers_cm-1": "803i 104 150 191 306 349 370 396 439 473 505 546 575 609 686 752 755 772 791 814 870 875 946 960 1028 1092 1141 1178 1243 1279 1311 1324 1366 1815 3020 3042 3078 3089 3102", "structure_Å": "C1 0.00 0.00 1.33; H2 -0.02 1.50 1.84; C3 -0.96 -0.77 2.09; H4 -1.67 -0.26 2.75; C5 -1.00 -2.24 2.08; C6 0.06 -3.22 2.14; H7 1.06 -3.01 2.52; C8 -0.56 -4.56 2.24; H9 -0.04 -5.41 2.68; C10 -1.99 -4.40 2.24; H11 -2.69 -5.11 2.68; C12 -2.29 -2.97 2.11; H13 -3.16 -2.52 2.62; Rh(s) -1.47 -0.57 0.00; Rh(s) 1.38 -0.60 0.08; Rh(s) -0.05 1.73 0.22; Rh(s) 0.00 -2.91 0.04; Rh(s) -1.37 -5.21 0.25; Rh(s) -2.78 -2.90 0.05"}}, "run_times": ["a search for a fragment's poses with the learned potential PET-MAD (77 atoms): 445 s on 16 vCPUs (AMD EPYC).", "a search for a step's saddles with the learned potential PET-MAD (77 atoms): 954 s on 16 vCPUs (Intel Xeon).", "rev-vdW-DF2 search for a saddle and its ends in our DFT code, with the learned potential PET-MAD choosing the steps, 2 runs (77 atoms): 533 to 580 s each on 16 vCPUs (AMD EPYC, Intel Xeon).", "rev-vdW-DF2 relaxation of a slab in our DFT code (64 atoms): 27 s on 16 vCPUs (AMD EPYC).", "rev-vdW-DF2 single point on a slab in our DFT code, with a search for lower electronic states, 3 runs (64 to 77 atoms): 21 to 309 s each on 16 vCPUs (AMD EPYC).", "r²SCAN+rVV10 single point on a slab in our DFT code, with a search for lower electronic states, 2 runs (64 to 77 atoms): 103 to 165 s each on 16 vCPUs (AMD EPYC).", "optB88-vdW single point on a slab in our DFT code, with a search for lower electronic states, 2 runs (64 to 77 atoms): 41 to 43 s each on 16 vCPUs (AMD EPYC).", "RPBE single point on a slab in our DFT code, with a search for lower electronic states, 2 runs (64 to 77 atoms): 26 to 39 s each on 16 vCPUs (AMD EPYC).", "searches for saddles and their ends with a learned potential, and not DFT (77 atoms): 24 s on one shared H100.", "rev-vdW-DF2 force constants of an adsorbate by finite differences in our DFT code, 3 runs (77 atoms): 270 to 1,129 s each on 16 vCPUs (AMD EPYC, Intel Xeon)."]}